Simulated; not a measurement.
{"material": "amorphous Ti₆₁Pb₃₉ oxide", "nominal_atomic_percent": {"O": 61.69, "Pb": 14.94, "Ti": 23.37}, "how_its_cells_were_made": "The learned potential PET-MAD-S 1.6 cooled 6 melts of about 100 atoms (starting temperature 3100 to 3900 K) at 69 to 85 K/ps, with its pressure corrected to DFT's, to 45% of their starting temperature, and then to 300 K in a few ps. VASP, in r²SCAN+rVV10 without spin, then relaxed each glass's atoms and volume at 0 K. Springs kept the hot anions from pairing. So fast a quench leaves more disorder than a real glass has, and the composition may really crystallise or unmix.", "cells": 6, "density": {"method": "The volume that VASP's r²SCAN+rVV10 gave after the learned potential's quench.", "known_error": "It was 4% from the measured density (root mean square) in 45 oxide glasses and dense films.", "g_per_cm3": 6.03}, "thermal_conductivity": {"method": "Calculated by the harmonic theory of Allen and Feldman, in r²SCAN+rVV10 without spin, by our plane-wave PAW DFT code. That relaxed each cell's atoms again at its volume, to 0.003 eV/Å, and found its force constants by perturbation theory, at 500 eV and Γ. They were interpolated to 4×4×4 wavevectors, with the long-ranged forces of the Born charges. A mode's diffusivity sums its couplings to the others by the heat flux, and we gave that sum's delta function a Gaussian's standard deviation of 0.97 to 1 meV, which is four spacings of the lower half of the modes. The modes have Bose–Einstein statistics, and the structure is frozen at every temperature. Anharmonicity, the long free paths of sound waves, any electrons' heat and a film's interfaces are left out.", "known_error": "It usually reads low, and it failed its check on films. For about 55 bulk oxide glasses at room temperature, it gave a median 0.8 of the measured value, and 0.65 to 1.1 for eight in ten. About a quarter of those were measured as diffusivities, which we multiplied by our own heat capacities. For 19 oxide and nitride films the median was 0.8 too, but that range was 0.5 to 1.6, and it predicted the changes between one laboratory's films no better than assuming none. In–Zn and In–Ga–Zn oxides read 0.45 to 0.75, and no oxide of Hf or Zr could be checked. Other temperatures are nearly unchecked, and the cold values can be much lower still, as Si₃N₄'s was at 100 K.", "numerical_tests": "In tests on three to fourteen oxide cells each, other k-points, a higher cutoff or HSE06 moved the value at 300 K by under 2%. Twice the atoms moved Al₂O₃'s by 2%, and SiO₂'s by −1 ± 8%. VASP's force constants, with our own sum, agreed within 3% in two cells.", "cautions": ["Some of these results are doubtful; see the notes after them."], "at_300_k_w_per_m_k": 0.696, "its_standard_error_over_the_cells": 0.01, "by_cell_at_300_k_w_per_m_k": {"1": 0.67, "2": 0.69, "3": 0.668, "4": 0.689, "5": 0.711, "6": 0.748}, "thermal_diffusivity_at_300_k_mm2_per_s": 0.31, "by_temperature_w_per_m_k": {"100 K": 0.335, "150 K": 0.473, "200 K": 0.574, "250 K": 0.645, "300 K": 0.696, "400 K": 0.76, "500 K": 0.795, "600 K": 0.816}, "notes_on_the_results": {"cautions": ["In cells 1, 4 and 5, some interpolated modes away from Γ are imaginary, and are left out.", "Cell 3: It had an imaginary mode of 2.6 cm⁻¹ at Γ, and was pushed along that and relaxed again."]}}, "minimum_thermal_conductivity": {"method": "Cahill and Pohl's formula, for comparison, with the speeds of sound from Voigt's averages of VASP's r²SCAN+rVV10 elastic constants. For those a learned potential proposed how the ions follow a strain.", "known_error": "For about 75 oxides and nitrides, the value at 300 K was a median 1.0 times the measured one, and 0.7 to 1.6 for eight in ten. Such cells' Young's moduli average about a fifth under the measured ones, so the speeds are probably a tenth low.", "longitudinal_and_transverse_speeds_km_per_s": [3.76, 1.95], "at_300_k_w_per_m_k": 0.68, "at_high_temperature_w_per_m_k": 0.72}, "thermodynamics": {"method": "Our harmonic sums over the same r²SCAN+rVV10 modes of our DFT code, at constant volume.", "known_error": "They weren't checked against measurements. They leave out anharmonicity, expansion, the glass transition and the configurational entropy.", "heat_capacity_j_per_g_k": {"100 K": 0.174, "150 K": 0.247, "200 K": 0.302, "250 K": 0.343, "300 K": 0.373, "400 K": 0.411, "500 K": 0.432, "600 K": 0.445}, "vibrational_entropy_at_300_k_j_per_k_and_mole_of_atoms": 23.3, "zero_point_energy_mev_per_atom": 63.2}, "vibrations": {"method": "Our sums over the same harmonic r²SCAN+rVV10 modes and Allen–Feldman diffusivities of our DFT code, with the cells pooled. A participation ratio is 1 where all atoms share a mode's energy equally.", "known_error": "They weren't checked against measurements. In four cells of various glasses, VASP's wavenumbers agreed within about 5 cm⁻¹ (root mean square). So small a cell describes the lowest band poorly, and overstates a localised mode's participation ratio.", "columns": ["per cent of the modes", "their mean diffusivity in mm²/s", "per cent of the conductivity at 300 K", "their mean participation ratio at Γ", "per cent of the infrared intensity at Γ, by the Born charges of every cell"], "by_wavenumber_per_cm": {"0 to 50": [5.5, 0.395, 8.9, 0.12, 0.4], "50 to 100": [11.3, 0.233, 10.8, 0.16, 2.2], "100 to 150": [7.2, 0.341, 9.9, 0.42, 2.9], "150 to 200": [8.4, 0.352, 11.6, 0.4, 3.4], "200 to 250": [8.7, 0.352, 11.5, 0.42, 4.7], "250 to 300": [8.4, 0.342, 10.3, 0.42, 6.8], "300 to 350": [7.6, 0.329, 8.6, 0.39, 9.5], "350 to 400": [7.0, 0.319, 7.1, 0.37, 8.6], "400 to 450": [6.1, 0.276, 5.0, 0.33, 9.0], "450 to 500": [5.6, 0.259, 4.0, 0.3, 8.9], "500 to 550": [4.6, 0.258, 3.0, 0.28, 8.8], "550 to 600": [4.2, 0.262, 2.5, 0.27, 9.3], "600 to 650": [4.2, 0.261, 2.3, 0.27, 9.2], "650 to 700": [2.7, 0.317, 1.6, 0.26, 7.5], "700 to 750": [2.5, 0.299, 1.2, 0.22, 3.3], "750 to 800": [2.7, 0.228, 0.9, 0.19, 2.6], "800 to 850": [2.4, 0.184, 0.6, 0.13, 2.1], "850 to 900": [0.9, 0.1, 0.1, 0.07, 0.8], "900 to 950": [0.1, 0.079, 0.0, 0.03, 0.2]}}, "dielectric_response": {"method": "Perturbation theory in r²SCAN+rVV10 by our DFT code, on a shifted 2×2×2 mesh, with the ions' part from the harmonic modes at Γ. One soft mode can dominate that part in a cell, so these are medians over every cell.", "known_error": "These weren't themselves checked against measurements. In 356 oxide cells both constants were a median 2% above those of a method in VASP, whose static constant erred by about 25% against measured oxides. That one was 1.6 to 1.8 times too high for five of nine films with much La or Zr, and only 0.4 to 0.6 of the four highest measured constants, those of Nb₂O₅, SrTa₂O₆, LaLuO₃ and a bismuth borate.", "electronic_dielectric_constant": 5.2, "static_dielectric_constant": 31.7, "mean_born_charges_e": {"O": -2.64, "Pb": 3.29, "Ti": 4.87}}, "run_times": ["r²SCAN+rVV10 relaxation, perturbation theory with a field and Allen–Feldman sums in our DFT code, 6 runs (99 to 102 atoms): 613 to 1,399 s each on 16 vCPUs (AMD EPYC)."]}